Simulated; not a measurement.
{"formula": "Bi2HgF12", "space_group": "P-1", "property": "electric field gradients and quadrupole couplings", "method": {"name": "r²SCAN+rVV10", "program": "dft", "known_error": "These runs use's own PAW data, which differ from the ground state's."}, "notes": ["Spin–orbit coupling is left out, which can move the gradients at and beside Bi and Hg. In our tests it moved some heavy elements' by next to nothing, and Bi's in Bi₂Se₃ by over half.", "We haven't compared a gradient at Hg with measurement, so the known error doesn't cover it.", "The remaining notes are on the crystal's structure and ground state.", "The gap of a halide in r²SCAN+rVV10 is typically 25 to 35% too narrow, by our tests.", "With spin–orbit coupling a gap in r²SCAN+rVV10 is usually too narrow, so it needn't be nearer the real one than the gap without."], "values": {"sites": {"Bi": {"Vzz_1e21_V_per_m2": 10.8, "asymmetry": 0.2, "Vzz_axis": "at 64° to its shortest bond (to F)", "isotope": "209Bi", "quadrupole_coupling_size_MHz": 110, "highest_NQR_line_MHz": 18.3}, "Hg": {"Vzz_1e21_V_per_m2": 9.86, "asymmetry": 0.19, "isotope": "201Hg", "quadrupole_coupling_size_MHz": 92.3, "highest_NQR_line_MHz": 46.4}, "F1": {"Vzz_1e21_V_per_m2": 20.7, "asymmetry": 0.04}, "F2": {"Vzz_1e21_V_per_m2": 20.3, "asymmetry": 0.04}, "F3": {"Vzz_1e21_V_per_m2": 16.1, "asymmetry": 0.24}, "F4": {"Vzz_1e21_V_per_m2": 15.7, "asymmetry": 0.36}, "F5": {"Vzz_1e21_V_per_m2": 21.7, "asymmetry": 0.04}, "F6": {"Vzz_1e21_V_per_m2": 17.4, "asymmetry": 0.24}}}, "structure": {"cell": {"a": 5.04, "b": 5.603, "c": 8.808, "alpha": 102.97, "beta": 92.12, "gamma": 114.78}, "sites": [["Bi", "2i", 0.236, 0.4717, 0.7168], ["Hg", "1a", 0, 0, 0], ["F", "2i", 0.1856, 0.7322, 0.6139], ["F", "2i", 0.1853, 0.7627, 0.2815], ["F", "2i", 0.2284, 0.7207, 0.927], ["F", "2i", 0.3158, 0.2591, 0.8612], ["F", "2i", 0.3047, 0.243, 0.5332], ["F", "2i", 0.3182, 0.2913, 0.2248]], "relaxed_in": "r²SCAN+rVV10", "starting_structure": "a guess, made by putting other elements into another crystal's structure, and relaxing or resizing it with learned potentials"}, "ground_state": {"method": "r²SCAN+rVV10", "program": "dft", "energy_above_hull_meV_per_atom": 0, "magnetic_order": "none"}, "notes_on_the_results": {"notes": ["The gradients are for atoms at rest. Vzz is the tensor's principal value of largest size. A coupling is the size of eQVzz/h, for the isotope's tabulated quadrupole moment Q (Stone, IAEA, INDC(NDS)-0833, 2021, and for Bi arXiv:2503.19488). A site's number counts its element's sites in the structure's order.", "By Löwdin's projections in the DFT code, Bi's p orbital along the axis of Vzz holds 0.45 electrons, and the two across it 0.45 each on average. These counts move charge from anions to cations, so they compare only between sites with like neighbours, and to about 0.03 electron. In our tests an imbalance of under 0.2 electron followed the gradient poorly."]}, "run_times": {"this_property": ["r²SCAN+rVV10 single point with electric field gradients (15 atoms, 216 k-points): 33 s on 4 vCPUs (Intel Xeon).", "r²SCAN+rVV10 single point (15 atoms, 216 k-points): 21 s on 16 vCPUs (Intel Xeon).", "Together these used 7.8 vCPU-minutes."]}}